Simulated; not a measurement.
{"formula": "CaMgGeO4", "space_group": "Pnma", "property": "phonon spectrum", "method": {"name": "harmonic phonons by finite displacements in r²SCAN", "program": "The DFT code for the forces and phonopy 4.13 for the interpolation, with our own scripts for the force constants and sums", "known_error": "In our tests of r²SCAN on insulators without moments, the highest optical frequency at Γ, without any longitudinal shift, was typically 1.3% from the measured one (91 crystals) and the entropy at 298 K 1.2% (62), with nine in ten within about 6 and 4%, but one soft polar mode was 30% too low."}, "notes": ["The force constants are from frozen waves at 12 distinct wavevectors, on a superlattice that is at least 12 Å across.", "The LO–TO splitting is from Born charges and ε∞ found by perturbation theory with r²SCAN.", "The optical frequencies at Γ are without the shift of the longitudinal modes.", "The sums over the modes are given whether or not the crystal survives to each temperature, and leave out anharmonicity and thermal expansion.", "An instability between the calculated wavevectors could be missed, as could a weak one to a uniform strain.", "The Debye temperature is that of a Debye spectrum with the same mean frequency, and can lie far from the usual one, which rests on the sound waves.", "The dispersion's lines are in the reciprocal axes of the conventional cell, and run from Γ up to the wave that doubles the primitive cell. A point with * is interpolated, which is least sure for the lowest branches, and can make a real mode imaginary. At ζ = 0 the longitudinal modes have their shift for that direction.", "Wavevectors q are in the reciprocal axes of the conventional cell.", "The remaining notes are on the crystal's structure and ground state.", "The gap in r²SCAN is typically 20 to 30% too narrow, by our tests."], "values": {"has_imaginary_modes": false, "highest_frequency_cm-1": 834, "optical_frequencies_at_gamma_cm-1": [76, 102, 122, 123, 132, 142, 144, 160, 179, 187, 187, 195, 199, 200, 205, 212, 218, 225, 232, 236, 239, 240, 244, 247, 248, 253, 257, 282, 284, 287, 287, 289, 293, 293, 308, 317, 329, 350, 357, 358, 359, 365, 367, 368, 373, 375, 375, 382, 384, 395, 397, 416, 425, 426, 428, 436, 448, 453, 469, 473, 474, 478, 480, 489, 500, 660, 663, 694, 696, 697, 704, 704, 741, 750, 751, 756, 766, 769, 773, 774, 779], "highest_longitudinal_frequency_at_gamma_cm-1": 834, "frequencies_at_zone_boundary_cm-1": {"q = (1/2, 0, 0)": [50, 50, 57, 57, 90, 90, 131, 131, 140, 140, 173, 173, 186, 186, 198, 198, 209, 209, 218, 218, 219, 219, 234, 234, 238, 238, 254, 254, 255, 255, 285, 285, 288, 288, 301, 301, 306, 306, 327, 327, 359, 359, 361, 361, 362, 362, 371, 371, 376, 376, 380, 380, 405, 405, 425, 425, 439, 439, 447, 447, 460, 460, 485, 485, 486, 486, 494, 494, 661, 661, 697, 697, 704, 704, 742, 742, 752, 752, 767, 767, 771, 771, 782, 782], "q = (0, 1/2, 0)": [89, 89, 101, 101, 109, 109, 113, 113, 161, 161, 162, 162, 174, 174, 196, 196, 210, 210, 210, 210, 227, 227, 233, 233, 251, 251, 261, 261, 271, 271, 279, 279, 286, 286, 290, 290, 319, 319, 325, 325, 337, 337, 340, 340, 364, 364, 374, 374, 383, 383, 394, 394, 402, 402, 408, 408, 431, 431, 442, 442, 467, 467, 476, 476, 499, 499, 501, 501, 668, 668, 671, 671, 740, 740, 747, 747, 752, 752, 760, 760, 773, 773, 778, 778], "q = (1/2, 1/2, 0)": [93, 93, 93, 93, 113, 113, 113, 113, 156, 156, 156, 156, 188, 188, 188, 188, 214, 214, 214, 214, 229, 229, 229, 229, 257, 257, 257, 257, 274, 274, 274, 274, 288, 288, 288, 288, 322, 322, 322, 322, 339, 339, 339, 339, 370, 370, 370, 370, 387, 387, 387, 387, 405, 405, 405, 405, 437, 437, 437, 437, 471, 471, 471, 471, 500, 500, 500, 500, 670, 670, 670, 670, 742, 742, 742, 742, 757, 757, 757, 757, 775, 775, 775, 775], "q = (1/2, 0, 1/2)": [110, 110, 113, 113, 120, 120, 123, 123, 154, 154, 160, 160, 180, 180, 184, 184, 205, 205, 213, 213, 213, 213, 222, 222, 243, 243, 251, 251, 256, 256, 267, 267, 282, 282, 297, 297, 304, 304, 322, 322, 324, 324, 324, 324, 353, 353, 372, 372, 376, 376, 393, 393, 410, 410, 418, 418, 445, 445, 446, 446, 461, 461, 462, 462, 494, 494, 535, 535, 679, 679, 692, 692, 698, 698, 702, 702, 753, 753, 755, 755, 791, 791, 813, 813], "q = (1/2, 1/2, 1/2)": [112, 112, 112, 112, 140, 140, 140, 140, 165, 165, 165, 165, 186, 186, 186, 186, 197, 197, 197, 197, 220, 220, 220, 220, 252, 252, 252, 252, 272, 272, 272, 272, 286, 286, 286, 286, 300, 300, 300, 300, 316, 316, 316, 316, 375, 375, 375, 375, 395, 395, 395, 395, 420, 420, 420, 420, 429, 429, 429, 429, 463, 463, 463, 463, 506, 506, 506, 506, 678, 678, 678, 678, 720, 720, 720, 720, 753, 753, 753, 753, 797, 797, 797, 797], "q = (0, 1/2, 1/2)": [115, 115, 122, 122, 141, 141, 142, 142, 150, 150, 173, 173, 173, 173, 186, 186, 195, 195, 200, 200, 220, 220, 228, 228, 248, 248, 252, 252, 264, 264, 273, 273, 278, 278, 298, 298, 299, 299, 303, 303, 314, 314, 318, 318, 372, 372, 379, 379, 394, 394, 394, 394, 421, 421, 422, 422, 425, 425, 429, 429, 460, 460, 466, 466, 500, 500, 511, 511, 671, 671, 687, 687, 718, 718, 721, 721, 751, 751, 756, 756, 794, 794, 800, 800], "q = (0, 0, 1/2)": [115, 115, 116, 116, 119, 119, 122, 122, 146, 146, 155, 155, 179, 179, 184, 184, 205, 205, 210, 210, 213, 213, 234, 234, 246, 246, 248, 248, 257, 257, 269, 269, 281, 281, 296, 296, 297, 297, 319, 319, 325, 325, 330, 330, 352, 352, 369, 369, 377, 377, 403, 403, 408, 408, 410, 410, 438, 438, 456, 456, 460, 460, 462, 462, 492, 492, 536, 536, 674, 674, 696, 696, 698, 698, 702, 702, 753, 753, 755, 755, 790, 790, 814, 814]}, "dispersion_cm-1": {"(ζ, 0, 0)": {"ζ = 0": [0, 0, 0, 76, 102, 122, 123, 132, 142, 144, 160, 179, 187, 187, 196, 199, 200, 205, 212, 218, 225, 232, 236, 239, 240, 244, 248, 249, 253, 257, 282, 287, 287, 289, 293, 293, 308, 317, 318, 332, 350, 357, 358, 365, 367, 368, 368, 373, 375, 375, 382, 384, 397, 414, 425, 426, 428, 437, 445, 453, 469, 471, 473, 478, 480, 489, 496, 500, 660, 663, 696, 697, 704, 704, 741, 742, 750, 755, 766, 767, 769, 773, 779, 785], "ζ = 1/4*": [26, 29, 47, 68, 85, 123, 128, 128, 137, 152, 153, 182, 188, 188, 197, 197, 203, 207, 213, 219, 220, 229, 234, 236, 238, 245, 249, 252, 254, 256, 283, 287, 287, 290, 294, 296, 306, 315, 320, 331, 354, 357, 359, 363, 364, 366, 369, 373, 374, 377, 381, 382, 399, 410, 425, 425, 434, 437, 444, 454, 461, 466, 480, 482, 483, 488, 495, 498, 660, 663, 697, 697, 704, 704, 741, 742, 751, 755, 766, 767, 770, 772, 780, 784], "ζ = 1/2": [50, 50, 57, 57, 90, 90, 131, 131, 140, 140, 173, 173, 186, 186, 198, 198, 209, 209, 218, 218, 219, 219, 234, 234, 238, 238, 254, 254, 255, 255, 285, 285, 288, 288, 301, 301, 306, 306, 327, 327, 359, 359, 361, 361, 362, 362, 371, 371, 376, 376, 380, 380, 405, 405, 425, 425, 439, 439, 447, 447, 460, 460, 485, 485, 486, 486, 494, 494, 661, 661, 697, 697, 704, 704, 742, 742, 752, 752, 767, 767, 771, 771, 782, 782]}, "(0, ζ, 0)": {"ζ = 0": [0, 0, 0, 76, 102, 122, 123, 132, 142, 144, 160, 179, 187, 187, 195, 200, 205, 209, 212, 218, 225, 232, 236, 239, 240, 244, 247, 248, 253, 257, 282, 283, 287, 289, 289, 293, 293, 308, 317, 329, 352, 357, 358, 359, 367, 368, 370, 375, 375, 382, 384, 395, 397, 416, 416, 425, 428, 437, 448, 453, 469, 473, 474, 478, 480, 489, 497, 500, 660, 663, 694, 696, 704, 704, 741, 750, 751, 755, 766, 769, 773, 774, 779, 787], "ζ = 1/4*": [46, 50, 83, 95, 103, 113, 119, 130, 138, 157, 170, 171, 181, 188, 194, 196, 198, 203, 216, 224, 228, 230, 230, 235, 244, 249, 252, 256, 258, 261, 271, 277, 283, 298, 302, 306, 310, 311, 311, 319, 347, 349, 351, 355, 357, 369, 375, 376, 376, 378, 390, 393, 396, 409, 410, 421, 428, 434, 447, 448, 466, 466, 474, 479, 491, 496, 499, 500, 662, 665, 680, 685, 720, 722, 746, 748, 753, 755, 765, 767, 770, 775, 776, 784], "ζ = 1/2": [89, 89, 101, 101, 109, 109, 113, 113, 161, 161, 162, 162, 174, 174, 196, 196, 210, 210, 210, 210, 227, 227, 233, 233, 251, 251, 261, 261, 271, 271, 279, 279, 286, 286, 290, 290, 319, 319, 325, 325, 337, 337, 340, 340, 364, 364, 374, 374, 383, 383, 394, 394, 402, 402, 408, 408, 431, 431, 442, 442, 467, 467, 476, 476, 499, 499, 501, 501, 668, 668, 671, 671, 740, 740, 747, 747, 752, 752, 760, 760, 773, 773, 778, 778]}, "(0, 0, ζ)": {"ζ = 0": [0, 0, 0, 76, 102, 122, 123, 132, 142, 144, 160, 179, 187, 187, 195, 199, 201, 205, 212, 218, 229, 232, 236, 239, 240, 244, 247, 248, 253, 257, 282, 283, 287, 287, 289, 293, 293, 308, 328, 329, 350, 358, 359, 365, 367, 367, 368, 373, 375, 375, 382, 384, 395, 411, 416, 425, 426, 428, 445, 448, 467, 473, 474, 478, 480, 489, 500, 560, 660, 663, 694, 696, 697, 704, 704, 741, 750, 751, 755, 769, 769, 774, 779, 834], "ζ = 1/4": [64, 64, 91, 108, 118, 124, 126, 132, 144, 146, 174, 174, 174, 178, 184, 191, 193, 197, 210, 217, 220, 226, 234, 239, 243, 244, 246, 251, 252, 256, 261, 282, 284, 291, 293, 296, 297, 301, 311, 331, 332, 339, 341, 349, 358, 359, 373, 378, 379, 381, 397, 402, 403, 405, 414, 417, 427, 434, 436, 446, 454, 462, 476, 482, 492, 500, 504, 554, 664, 670, 690, 696, 699, 701, 704, 726, 749, 753, 756, 758, 781, 783, 796, 828], "ζ = 1/2": [115, 115, 116, 116, 119, 119, 122, 122, 146, 146, 155, 155, 179, 179, 184, 184, 205, 205, 210, 210, 213, 213, 234, 234, 246, 246, 248, 248, 257, 257, 269, 269, 281, 281, 296, 296, 297, 297, 319, 319, 325, 325, 330, 330, 352, 352, 369, 369, 377, 377, 403, 403, 408, 408, 410, 410, 438, 438, 456, 456, 460, 460, 462, 462, 492, 492, 536, 536, 674, 674, 696, 696, 698, 698, 702, 702, 753, 753, 755, 755, 790, 790, 814, 814]}}, "density_of_states": {"bin_width_cm-1": 50, "percent_of_modes": [0, 2, 8, 10, 11, 12, 9, 10, 9, 6, 3, 0, 0, 5, 5, 8, 1]}, "mean_frequency_cm-1": 379, "mean_frequency_by_element_cm-1": {"Ca": 233, "Mg": 307, "Ge": 300, "O": 454}, "debye_temperature_of_the_mean_frequency_K": 728, "widest_gap_cm-1": 100, "branch_groups": [{"branches": 68, "range_cm-1": [0, 560], "kinetic_energy_percent": {"O": 50, "Ca": 18, "Mg": 17, "Ge": 15}}, {"branches": 16, "range_cm-1": [660, 834], "kinetic_energy_percent": {"O": 86, "Ge": 13}}], "zero_point_energy_meV_per_atom": 70.6, "vibrational_free_energy_meV_per_atom": {"50 K": 70, "100 K": 69, "200 K": 62, "298 K": 48, "600 K": -32, "1000 K": -193}, "vibrational_entropy_J_per_K_mol_atoms": {"50 K": 0.7, "100 K": 3.5, "200 K": 10.8, "298 K": 17.5, "600 K": 32.3, "1000 K": 44.3}, "isochoric_heat_capacity_J_per_K_mol_atoms": {"50 K": 1.9, "100 K": 6.8, "200 K": 14.6, "298 K": 18.6, "600 K": 22.9, "1000 K": 24.2}, "isochoric_specific_heat_at_298_K_J_per_g_K": 0.649, "mean_on_site_force_constant_N_per_m": {"Ca": 147, "Mg": 152, "Ge": 605, "O": 233}, "rms_displacement_along_one_axis_at_298_K_Å": {"Ca": 0.077, "Mg": 0.079, "Ge": 0.068, "O": 0.081}, "rms_displacement_along_one_axis_at_0_K_Å": {"Ca": 0.046, "Mg": 0.052, "Ge": 0.036, "O": 0.055}, "rms_displacement_by_axis_at_298_K_Å": {"Ca": {"a": 0.073, "b": 0.077, "c": 0.081}, "Mg": {"a": 0.085, "b": 0.077, "c": 0.075}, "Ge": {"a": 0.073, "b": 0.07, "c": 0.058}, "O": {"a": 0.086, "b": 0.082, "c": 0.076}}}, "structure": {"cell": {"a": 11.241, "b": 6.379, "c": 4.993}, "sites": [["Ca", "4c", 0.2255, 0.25, 0.488], ["Mg", "4a", 0, 0, 0], ["Ge", "4c", 0.42, 0.25, 0.9214], ["O", "4c", 0.0577, 0.25, 0.7559], ["O", "4c", 0.4209, 0.25, 0.2693], ["O", "8d", 0.1474, 0.5319, 0.2645]], "relaxed_in": "r²SCAN", "starting_structure": "a calculated one from the Materials Project"}, "ground_state": {"method": "r²SCAN", "program": "dft", "energy_above_hull_meV_per_atom": 0, "magnetic_order": "none"}, "notes_on_the_results": {"notes": ["The zone's boundary is listed only where a wave doubles the cell. The softest mode there has 39% of its kinetic energy on Ge, 32% on O, 17% on Ca and 13% on Mg, and moves the atoms mostly along b."]}, "run_times": {"this_property": ["r²SCAN single point (28 atoms, 32 k-points): 34 s on 4 vCPUs (AMD EPYC).", "r²SCAN single point, 112 runs: from 9 s (28 atoms, 32 k-points) to 29 s (56 atoms, 16 k-points) on 16 vCPUs (AMD EPYC), summing to 36 min.", "r²SCAN single point, 48 runs (112 atoms): from 30 s to 63 s (both of those: 8 k-points) on 16 vCPUs (AMD EPYC), summing to 31 min.", "r²SCAN DFPT permittivity and Born charges with their ground state (28 atoms, 24 k-points, further k-points of its own for the field's response): 22 s on 16 vCPUs (AMD EPYC).", "phonopy, phonon spectrum and thermal properties from given force constants (28 atoms): 6 s on 4 vCPUs (AMD EPYC).", "phonopy, phonon density of states from given force constants (28 atoms): 4 s on 4 vCPUs (AMD EPYC).", "phonopy, phonon dispersion from given force constants (28 atoms): 3 s on 4 vCPUs (AMD EPYC).", "Together these used 18 vCPU-hours."]}}